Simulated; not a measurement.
{"formula": "AgMgInF6", "space_group": "P4_2nm", "property": "point defect", "of": {"defect": "In on Mg's site"}, "method": {"name": "HSE06 supercell at one k-point, with the atoms held where r²SCAN left them after a search in PBEsol, and corrected for its size", "program": "VASP 6.6.1, with our DFT code for the band gap and the permittivities, and pydefect 0.10.1 for the correction"}, "notes": ["Charges from +1 to −1 were calculated, in a supercell of 72 atoms whose images lie 10.1 Å apart. There, at one mean-value k-point, away from Γ, VASP relaxed eleven defect structures with PBEsol, and then, with r²SCAN, the best at each charge that the defect held. A relaxation stops, often at its first step in the second functional, once it is predicted to gain under 4 meV more in the first or 8 meV in the second, and that gain is counted. One that runs out of steps may have up to 50 meV left. The size correction (after Kumagai and Oba) uses a static permittivity of 5.4 to 6.4 by axis.", "Only the nearest neighbours are listed, so longer bonds may be left out.", "The remaining notes are on the crystal's structure and ground state.", "r²SCAN puts Cu's and Ag's filled d levels too high, so such a compound's gap is typically 1 to 2 eV too narrow, and can close."], "caution": "Some of these results are doubtful; see the notes after them.", "values": {"host_band_gap_eV": 3.61, "stable_charges": null, "transition_levels": [{"charges": "+1/-1", "above_valence_band_eV": null, "below_conduction_band_eV": null}]}, "structure": {"cell": {"a": 5.036, "c": 9.84}, "sites": [["Ag", "2a", 0, 0, 0], ["Mg", "2a", 0, 0, 0.3309], ["In", "2a", 0, 0, 0.6697], ["F", "4c", 0.1721, 0.1721, 0.4954], ["F", "4c", 0.2102, 0.2102, 0.1954], ["F", "4c", 0.2222, 0.2222, 0.8083]], "relaxed_in": "r²SCAN", "starting_structure": "a calculated one from the Alexandria database"}, "ground_state": {"method": "r²SCAN", "program": "our DFT code", "energy_above_hull_meV_per_atom": 39, "magnetic_order": "none"}, "notes_on_the_results": {"notes": ["VASP then ran HSE06 on four of the defect's structures and on the perfect cell, with the atoms held. Those are the states that were stable in r²SCAN or might become so, and the hybrid hasn't tested any other charge. The valence-band top is the perfect cell's highest level, moved by r²SCAN's step from its k-point to the true top, and the gap of 3.6 eV is HSE06's by our DFT code.", "As the Fermi level rises through the gap, the defect's charge seems to go from +1 to −1. (+1/−1) isn't settled: at a charge of 0, the study in r²SCAN, with self-interaction taken out, traps its electron, and the hybrid binds it less than that study does, and by under 0.6 eV if at all, on a structure from that study. Whatever that state's energy, the charges +1 and −1 cross 3.00 eV above the valence-band top and 0.61 eV below the conduction-band bottom, so the donor level is at least that deep. The charge of −1 may not be stable at all, since the state at a charge of 0 may lie lower.", "Counting from the valence-band top, the study from r²SCAN's energies, in the same gap, has (+1/0) at 2.57 eV; (0/−1) unsettled at 3.07 eV. That study's energy at a charge of 0 isn't plain r²SCAN's, whose self-interaction tends to spread a carrier. The trapped electron's energy is taken from its orbital, as calculated in the same structure without that carrier. Not all of that study's levels are settled.", "At a charge of +1, it has 6 F at 2.06 to 2.09 Å, where Mg had 6 F at 1.99 to 2.03 Å. At a charge of −1, it has 5 F at 2.17 to 2.25 Å, where Mg had 6 F at 1.99 to 2.03 Å (of which 1 F is now 3.23 Å away), and lies 0.4 Å off the site, and one F atom has moved 2.3 Å away from the defect's site.", "With self-interaction taken out, the study in r²SCAN traps an electron 1.04 eV from the conduction-band bottom, at a charge of 0. Methods can differ by half an eV or more on such a carrier, even on one structure.", "At a charge of −1 the extra electrons spread widely from each of the search's usual starting structures that settled in PBEsol, whose conduction band lies too low. So four distorted starting structures were relaxed again at a k-point where that band lies 0.74 eV higher. The lowest structure that kept those electrons localised was relaxed in r²SCAN at the usual k-point, and kept them there too.", "These further numbers aren't settled. A state at a charge of 0 isn't counted, since a carrier is bound less than in r²SCAN with its self-interaction taken out. If it is counted, then by HSE06's own states, at +1, 0 and −1, the metastable (+1/0) lies 0.41 eV below the conduction-band bottom.", "HSE06 often makes so wide a gap too narrow, by a few tenths of an eV or, in the widest, by over 2 eV, so levels may lie further from one edge or both than is given, and one just inside the true gap may be missed."], "on_the_method": {"known_error": "This sort of defect wasn't checked systematically, but donors' levels deeper than 0.1 eV were 0.3 eV from measured ones on average, and anion vacancies' 0.5 eV."}}, "run_times": {"this_property": ["Our DFT code, r²SCAN single point (18 atoms, 75 k-points): 11 s on 4 vCPUs (AMD EPYC).", "Our DFT code, HSE06 single point with band energies (18 atoms, 75 k-points, bands at 1 k-point): 77 s on 16 vCPUs (AMD EPYC).", "Our DFT code, r²SCAN single point with band energies (18 atoms, 64 k-points, bands at 4 k-points): 13 s on 4 vCPUs (AMD EPYC).", "Our DFT code, r²SCAN DFPT Γ-point phonons, permittivity and Born charges with their ground state (18 atoms, 64 k-points, further k-points of its own for the field's response): 54 s on 16 vCPUs (AMD EPYC).", "pydefect, finite-size charge corrections, 19 runs: 2 to 4 s each on 4 vCPUs, summing to 50 s.", "Its runs, timed or not, include those on the perfect crystal, and the semilocal search for the defect's structures."]}}